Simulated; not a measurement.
{"formula": "Rh4CuAl3", "space_group": "Pmmm", "property": "orbital make-up of the electronic states", "method": {"name": "r²SCAN, with Löwdin's projections of the states", "program": "our DFT code", "known_error": "In our tests on 61 crystals, our DFT code and VASP agreed within 0.05 eV on a centre and 1 point on a share nine times in ten, but another choice of orbitals often changes a share by 10 to 60% of itself, and typically moves a centre by 0.1 eV, or by 0.3 for an early metal's d and 0.7 for a metal's p."}, "notes": ["Our DFT code projects the states on free atoms' orbitals, made orthogonal by Löwdin's method, and our own script averages over energy, so counts and shares are approximate.", "A shell's centre is the mean energy of the middle 80% of its filled states, over all its element's atoms, and its marks are the means around their 10% and 90% points. Its count includes its share of the bonds, so a formally empty shell has one too.", "Energies are from the Fermi level, and states are counted down to −12 eV, or −17 for Al 3p. A shell may have gaps between its marks, so its centre is a mean and needn't be a level. Weight in a distant band can pull a mark far out, and the centre too.", "Densities of states are of both spins, and are converged to about 5%, except beside narrow peaks and in dips. Those at the Fermi level are averaged over about 0.1 eV, so beside a steep edge they take in its tail.", "The rest of the states lies in shells that aren't named, such as most elements' outer s, or in no orbital, as between the atoms. Most metals' empty p shells aren't projected on, so their neighbours' counts and shares take in part of that weight."], "values": {"filled_shells": {"Rh 4d": {"electrons_per_atom": 8.5, "centre_eV": -2.83, "lower_mark_eV": -5.2, "upper_mark_eV": -1.0}, "Cu 3d": {"electrons_per_atom": 9.7, "centre_eV": -2.45, "lower_mark_eV": -4.1, "upper_mark_eV": -1.0}, "Al 3p": {"electrons_per_atom": 2.0, "centre_eV": -4.23, "lower_mark_eV": -7.4, "upper_mark_eV": -1.4}}, "states_at_the_fermi_level_per_eV_per_atom": 0.43, "mean_states_per_eV_per_atom_in_ranges_from_the_fermi_level": {"−1.5 to 0 eV": 0.83, "−0.3 to 0 eV": 0.49, "0 to 0.3 eV": 0.31, "0 to 1.5 eV": 0.3}, "shares_at_the_fermi_level_percent": {"Rh 4d": 69, "Cu 3d": 16, "Al 3p": 9, "the rest": 6}, "states_at_the_fermi_level_per_eV_per_atom_of_its_element": {"Rh 4d": 0.59, "Cu 3d": 0.53, "Al 3p": 0.1}}, "structure": {"cell": {"a": 2.971, "b": 4.191, "c": 8.386}, "sites": [["Rh", "1a", 0, 0, 0], ["Rh", "1c", 0, 0, 0.5], ["Rh", "2r", 0, 0.5, 0.2548], ["Cu", "1f", 0.5, 0.5, 0], ["Al", "1h", 0.5, 0.5, 0.5], ["Al", "2s", 0.5, 0, 0.2445]], "relaxed_in": "r²SCAN", "starting_structure": "a calculated one from the Alexandria database"}, "ground_state": {"method": "r²SCAN", "program": "our DFT code", "energy_above_hull_meV_per_atom": 15, "magnetic_order": "none"}, "notes_on_the_results": {"notes": ["Within 1.5 eV of the Fermi level the density of states, per eV and atom and averaged over about 0.1 eV, is highest (1.85) at the lower end of that range. Within 1.5 eV of the Fermi level it is lowest (0.17) at +0.55 eV.", "The remaining notes are on the crystal's structure and ground state.", "The crystal lies 15 meV per atom above another structure of this formula, one built by analogy with a form of Sc₃Rh₄Cu, in space group R-3m."]}, "run_times": {"this_property": ["Our DFT code, r²SCAN single point with density of states (8 atoms, 540 k-points, 2,816-point k-mesh for the density of states): 22 s on 16 vCPUs (AMD EPYC)."]}}